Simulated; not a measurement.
{"formula": "Rb4ScNp3Te8", "space_group": "R-3m", "property": "orbital make-up of the electronic states", "method": {"name": "r²SCAN+rVV10, with Löwdin's projections of the states", "program": "our DFT code", "known_error": "In our tests on 61 crystals, our DFT code and VASP agreed within 0.05 eV on a centre and 1 point on a share nine times in ten, but another choice of orbitals often changes a share by 10 to 60% of itself, and typically moves a centre by 0.1 eV, or by 0.3 for an early metal's d and 0.7 for a metal's p."}, "notes": ["Our DFT code projects the states on free atoms' orbitals, made orthogonal by Löwdin's method, and our own script averages over energy, so counts and shares are approximate.", "A shell's centre is the mean energy of the middle 80% of its filled states, over all its element's atoms, and its marks are the means around their 10% and 90% points. Its count includes its share of the bonds, so a formally empty shell has one too.", "Energies are from the valence-band top, and states are counted down to −12 eV, or −17 for Rb 4p, Sc 3d, Np 6d, Te 5s and Te 5p. A shell may have gaps between its marks, so its centre is a mean and needn't be a level. Weight in a distant band can pull a mark far out, and the centre too.", "In reality the 5f states of Np are much changed by spin–orbit coupling and by correlation, which are left out, so their figures are only a rough guide.", "The shares of the highest filled and the lowest empty state are means over any states that are degenerate with them. Those within 0.3 eV can differ, since a flatter band nearby can outweigh that state.", "The rest of the states lies in shells that aren't named, such as most elements' outer s, or in no orbital, as between the atoms. Most metals' empty p shells aren't projected on, so their neighbours' counts and shares take in part of that weight.", "The d shells of Sc and Np are wide enough to take in part of the neighbours' states, so their weight in the filled states can be too high.", "These states are calculated without spin–orbit coupling, which would split Rb 4p and Te 5p, and could mix or swap the make-up of the band edges.", "The remaining notes are on the crystal's structure and ground state.", "A partly filled 5f shell has several states in r²SCAN, and a calculation can end in one that is up to 0.1 eV per atom above the lowest, with another gap and another ranking of the magnetic orders.", "The ground state's moments on neptunium are the spins alone, without the orbital moments that spin–orbit coupling brings. The real moments on neptunium, and their order, may be quite different, or they may vanish.", "The ground state's two gaps alone don't show whether spin–orbit coupling has inverted the bands.", "With moments on an open 5f shell, the gap in r²SCAN+rVV10 was typically one to two thirds of HSE06's in our tests, both without spin–orbit coupling, which may narrow them.", "With spin–orbit coupling a gap in r²SCAN+rVV10 is usually too narrow, unless the bands are inverted, so it needn't be nearer the real one than the gap without.", "r²SCAN+rVV10 can choose the wrong magnetic order, or give one to a crystal that really has none."], "caution": "The crystal's structure or ground state is in some doubt; see the notes after the results.", "values": {"filled_shells": {"Rb 4p": {"electrons_per_atom": 6.0, "centre_eV": -11.75, "lower_mark_eV": -12.0, "upper_mark_eV": -11.3}, "Sc 3d": {"electrons_per_atom": 1.6, "centre_eV": -2.29, "lower_mark_eV": null, "upper_mark_eV": -1.4}, "Np 6d": {"electrons_per_atom": 1.9, "centre_eV": null, "lower_mark_eV": null, "upper_mark_eV": -1.7}, "Np 5f": {"electrons_per_atom": 4.2, "centre_eV": -0.62, "lower_mark_eV": -1.6, "upper_mark_eV": -0.3}, "Te 5s": {"electrons_per_atom": 1.7, "centre_eV": -10.57, "lower_mark_eV": -11.3, "upper_mark_eV": -10.1}, "Te 5p": {"electrons_per_atom": 4.7, "centre_eV": -2.22, "lower_mark_eV": -3.4, "upper_mark_eV": -1.3}}, "shares_within_0.3_eV_of_the_valence_band_top_percent": {"Np 5f": 71, "Te 5p": 24, "Np 6d": 2, "Sc 3d": 1, "the rest": 1}, "shares_within_0.3_eV_of_the_conduction_band_bottom_percent": {"Np 6d": 37, "Sc 3d": 33, "Np 5f": 12, "Te 5p": 6, "the rest": 12}, "shares_of_the_highest_filled_state_percent": {"Np 5f": 60, "Te 5p": 39, "the rest": 1}, "shares_of_the_lowest_empty_state_percent": {"Np 6d": 50, "Sc 3d": 29, "Te 5p": 7, "the rest": 13}, "other_spins_edge_below_the_valence_band_top_eV": 0.8, "other_spins_edge_above_the_conduction_band_bottom_eV": 0.27, "top_and_bottom_have_opposite_spins": false}, "structure": {"cell": {"a": 9.082, "c": 25.251}, "sites": [["Rb", "3a", 0, 0, 0], ["Rb", "9e", 0.5, 0, 0], ["Sc", "3b", 0, 0, 0.5], ["Np", "9d", 0.5, 0, 0.5], ["Te", "6c", 0, 0, 0.2364], ["Te", "18h", 0.1586, 0.8414, 0.5666]], "relaxed_in": "r²SCAN+rVV10", "starting_structure": "a calculated one from the Alexandria database"}, "ground_state": {"method": "r²SCAN+rVV10", "program": "our DFT code", "energy_above_hull_meV_per_atom": 11, "magnetic_order": "ferromagnetic", "kind_of_order_is_decided_in_this_method": false}, "notes_on_the_results": {"notes": ["Part of Np 6d lies far down, among the s bands, which pull its lower mark down to −10.6 eV, and can pull its centre too, which comes out at −3.32 eV, so neither is given as a value.", "Part of Sc 3d lies far down, among the s bands, which pull its lower mark down to −6.1 eV, so that isn't given as a value.", "The highest energy at which Rb 4p holds most of the states is −11.52 eV, and the next band begins 0.15 eV above that.", "The remaining notes are on the crystal's structure and ground state.", "The magnetic order is undecided, since the lowest states are too close to rank with confidence.", "The gap depends on the order: in r²SCAN+rVV10 and on the same k-points, another state, with opposed spins and no net moment, has a gap that is 0.10 eV wider."]}, "run_times": {"this_property": ["Our DFT code, r²SCAN+rVV10 single point with density of states (16 atoms, 4×4×4 k-mesh, 8×8×8 k-mesh for the density of states, spin-polarised): 4.9 min on 16 vCPUs (AMD EPYC)."]}}